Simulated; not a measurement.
{"formula": "ZnFe2O4", "space_group": "Fd-3m", "property": "the optical frequencies, with the atoms that move in each", "method": {"name": "lattice dynamics at Γ, starting from the crystal as relaxed in r²SCAN+rVV10", "program": "our DFT code", "run_in": "r²SCAN+rVV10", "as_run": ["Our DFT code calculated the vibrations at Γ from displacements in r²SCAN+rVV10, for the relaxed crystal, in its magnetic order and averaged over that order's domains."], "in_general": "The harmonic frequencies at the zone centre of the primitive cell are calculated in the ground state's own method and magnetic order, for a metal or an insulator. They leave out the longitudinal shift, anharmonicity and the rest of the zone, so they can't show that a crystal is stable. Against 15 or more crystals' measurements, r²SCAN's and HSE06's highest frequency was typically 2 or 3% off, more if soft. Our DFT code gives the force constants, or VASP the forces on displaced atoms, from which our own scripts take them. The scripts impose the crystal's symmetry and the acoustic sum rule, and find the modes."}, "notes": ["Our DFT code calculated the vibrations at Γ from displacements in r²SCAN+rVV10, for the relaxed crystal, in its magnetic order and averaged over that order's domains."], "structure": {"origin_choice": 2, "cell": {"a": 8.4}, "sites": [["Zn", "8a", 0.125, 0.125, 0.125], ["Fe", "16d", 0.5, 0.5, 0.5], ["O", "32e", 0.2601, 0.2601, 0.2601]], "relaxed_in": "r²SCAN+rVV10", "starting_structure": "a measured one from the Crystallography Open Database"}, "values": {"lowest_optical_vibration_at_Γ_in_cm⁻¹": 105, "highest_vibration_at_Γ_without_the_longitudinal_shift_in_cm⁻¹": 658}, "notes_on_the_results": {"notes": ["Optical vibrations at Γ in cm⁻¹, each with the element that has the largest share of its kinetic energy: 105 (×3, 95% Fe), 158 (×3, 48% Zn), 176 (×3, 94% Zn), 198 (×2, 99% Fe), 306 (×3, 43% O), 310 (×3, 100% O), 339 (×3, 57% Fe), 348 (×2, 100% O), 351 (×3, 95% O), 399 (94% Fe), 436 (×3, 95% O), 478 (×2, 99% O), 517 (×3, 86% O), 563 (×3, 99% O), 638 (94% O), 658 (100% O). In a polar crystal these are the transverse frequencies.", "Each element's frequency in cm⁻¹, if one of its atoms moved in every primitive cell, all in step, with the other atoms held, as a root mean square over sites and directions: Zn 202, Fe 251 and O 437. The root mean square of all the frequencies at Γ, with the three acoustic ones as zero, is 365 cm⁻¹."]}, "run_times": {"this_calculation": ["Our DFT code, r²SCAN+rVV10 finite-difference Γ-point phonons with their ground state (28 atoms, 72 k-points, spin-polarised): 26 min on 16 vCPUs (AMD EPYC)."]}}